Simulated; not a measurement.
{"formula": "Ba2InNbO6", "space_group": "Fm-3m", "property": "band gap under pressure", "method": {"name": "r²SCAN, from cells of slightly less and more volume with the shape and atoms relaxed, at 0 K", "program": "dft", "known_error": "In our tests of r²SCAN on nine mostly stiff crystals without moments, the gap's dE/d ln V was on average 1.0 eV from the measured one and its dE/dP 7 meV per GPa, though a soft crystal's error per GPa can be many times that."}, "notes": ["The remaining notes are on the crystal's structure and ground state.", "In a wide-gap oxide of Ti, V, Nb, Ta, Mo or W, the gap in r²SCAN is typically 0 to 15% below the measured edge of absorption, by our tests."], "values": {"gap_slope_with_pressure_meV_per_GPa": 22.5, "gap_slope_with_log_volume_eV": -3.52, "least_direct_gap_slope_with_log_volume_eV": -3.57, "hydrostatic_bulk_modulus_GPa": 157}, "structure": {"cell": {"a": 8.307}, "sites": [["Ba", "8c", 0.25, 0.25, 0.25], ["In", "4a", 0, 0, 0], ["Nb", "4b", 0.5, 0.5, 0.5], ["O", "24e", 0.2603, 0, 0]], "relaxed_in": "r²SCAN", "starting_structure": "a calculated one from the Materials Project"}, "ground_state": {"method": "r²SCAN", "program": "dft", "energy_above_hull_meV_per_atom": 0, "band_gap_eV": 4.04, "magnetic_order": "none"}, "notes_on_the_results": {"notes": ["With 2% less and more volume (steps of 0.02 in ln V), and the shape and atoms relaxed, the pressure changes by +3.28 and −2.98 GPa, which is a bulk modulus of 157 GPa.", "The r²SCAN gap changes by +72 meV when squeezed and by −69 meV when stretched, so dE/d ln V is −3.52 eV and dE/dP is 22.5 meV per GPa.", "The least direct gap changes by +73 meV when squeezed and by −70 meV when stretched, so its dE/d ln V is −3.57 eV and its dE/dP is 22.8 meV per GPa."]}, "run_times": {"this_property": ["r²SCAN relaxation in a fixed cell, 3 runs (10 atoms, 7×7×7 k-mesh): from 4 s (1 step) to 23 s (3 steps) on 4 vCPUs (AMD EPYC), summing to 35 s.", "r²SCAN single point with band energies, 3 runs (10 atoms, 4×4×4 k-mesh, bands at 23 k-points): 5 to 7 s each on 4 vCPUs (AMD EPYC), summing to 19 s.", "Together these used 3.6 vCPU-minutes."]}}